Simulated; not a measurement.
{"step": "Al(CH2CHCH2)(N(CH3)2)* → Al(CH2CHCH2)* + N(CH3)2*", "face": "RhAl(110)", "about": "Part of a network of reactions for the thermal atomic layer deposition of RhAl on itself. The slab was cut from the crystal at rev-vdW-DF2's lattice (a = 2.990 Å), and is 6.4 Å thick, with its lowest 50% of atoms held and Al and Rh outermost. In rev-vdW-DF2 it had the lowest surface energy of 8 endings of 5 low-index faces that aren't polar, each in its smallest cell, at chemical potentials midway between those of the film's equilibria with its two neighbouring solids. In rev-vdW-DF2's tests of this slab with Cl, CO and an adatom, a finer k-mesh than the energies' moved an energy of adsorption by up to 0.04 eV (2.3%), a wider cell (where the site was the same) by 0.009 eV (0.5%), and more held layers by 0.06 eV (3.7%), where the percentages are of those energies' mean size.", "method": "Plane-wave PAW DFT in our DFT code. rev-vdW-DF2 made the structures and vibrations, from starts that learned potentials proposed, and r²SCAN+rVV10, optB88-vdW and RPBE are single points on those structures. optB88-vdW is close kin to rev-vdW-DF2, so their agreement shows little, and RPBE has no dispersion, so it binds large fragments too weakly. A star marks what is adsorbed. Each fragment is alone in its cell on a clean face, where a film that grows is crowded and rough. Energies are electronic, with no zero-point energy unless they say so. The slab is Al32Rh32, with its lowest 32 atoms held, in a cell of 1.01 nm² by 25 Å, with a dipole correction. Its k-mesh is 2×2 shifted for structures and 3×3 for energies, which are extrapolated from a Gaussian smearing of 0.2 eV. Each energy had a search for lower electronic states. rev-vdW-DF2's also tested for a magnet, and the other methods have spin only where it found one. Wavenumbers are with the slab held still, so by the reduced mass the stretch of a bond to one of its atoms is too low, by up to about half where that atom is much the lighter. Reactants and products are each at their lowest found, and apart, from runs that aren't among those timed here. Atoms count as bonded within 1.22 times the sum of their covalent radii plus 0.1 Å, and hollows of different stacking aren't told apart.", "search": "The learned potential PET-MAD began 18 scans and 40 guesses with the bonds half made, and refined the lowest, which it also tried at 24 other places. Another learned potential climbed from 32 copies of the lowest tops. DFT tried 4 of the lowest paths, and a lower one may exist. Moves between sites and conformers are taken to be faster than the step. One calculator jumped between all these structures, which is the likely cause of any warning on its trajectory's energy.", "known_errors": ["Against 15 barriers of small molecules on Ru, Rh, Ir and NiAl, derived from measurements (three are those of functionals that match molecular beams, one of them RPBE), the mean absolute error was 0.41 eV (46% of the mean size) in rev-vdW-DF2, 0.50 (55%) in r²SCAN+rVV10, 0.35 (39%) in optB88-vdW and 0.16 (18%) in RPBE. On average rev-vdW-DF2 put the 7 from the gas 0.56 eV (77%) too low, the 5 splittings on the surface 0.29 eV (31%) too low and the 3 recombinations 0.28 eV (22%) too high. In rev-vdW-DF2, 29 differences between them of over 0.2 eV (0.87 on average) were 58% off, and 86% had the right sign. So rev-vdW-DF2 missed our pass mark (0.2 eV and 25%, with differences under 50% off and 85% right in sign). RPBE met it. Trends between faces are barely tested. No measured case had a halogen, a precursor or a large ligand, or was on Mo or a silicide.", "In all 26 whole reactions that were checked against tabulated enthalpies (of metal halides, carbonyls and RuO₄), all four methods put the way from the gaseous precursor to the film too far uphill, by a mean 1.6 to 1.9 eV a molecule (47% to 57% of the mean size). Their spread doesn't show this error, and how it's shared among the steps is unknown.", "A random 162 steps were searched again on PET-MAD alone, about three times as hard and from another seed. In rev-vdW-DF2 its top was over 0.1 eV lower (about 14% of a typical barrier) in 24, and that much higher in 11. Only 10 of the lower ones were converged saddles that lead to the products, and those were at most 0.5 eV lower.", "As a test of the program alone, VASP made r²SCAN+rVV10 single points on the same structures for 1099 steps of smaller fragments without spin. Its barriers differed from our DFT code's by a mean 0.004 eV (0.6% of their mean size), and by at most 0.03."], "outcome": "The top is a saddle that was converged on DFT's forces, with a negative curvature along its mode. DFT relaxations from its two sides gave the structures before and after it. Those could stop at 0.05 eV/Å, so either may be a shelf and no true minimum.", "top_above_the_reactants_eV": {"rev-vdW-DF2": 0.91, "r²SCAN+rVV10": 0.9, "optB88-vdW": 0.92, "RPBE": 0.83, "range": "0.09 eV, 10% of their mean size (0.02 eV without RPBE)"}, "reaction_energy_eV": {"rev-vdW-DF2": 0.65, "r²SCAN+rVV10": 0.61, "optB88-vdW": 0.7, "RPBE": 0.55, "range": "0.15 eV, 24% of their mean size (0.09 eV without RPBE)", "signs": "agree"}, "rates": {"about": "By transition-state theory, at kT/h over the highest in free energy of the top and the two sides, with no tunnelling, diffusion or count of equivalent paths. Where two fragments meet, a constant is per site, and is to be multiplied by both coverages. The adsorbate's atoms vibrate harmonically on a rigid slab, with imaginary modes and those under 50 cm⁻¹ raised to that, which understates the entropy of what is loosely bound.", "°C": [200, 300, 400], "forward": {"rev-vdW-DF2_zero_point_change_to_the_top_eV": -0.03, "rev-vdW-DF2_prefactor_over_the_top_at_300_°C_per_s": "2.3e+13", "log10_rate_constant_per_s": {"rev-vdW-DF2": [3.9, 5.6, 6.8], "r²SCAN+rVV10": [4.1, 5.8, 6.9], "optB88-vdW": [3.8, 5.5, 6.7], "RPBE": [4.8, 6.3, 7.4], "range": [1.0, 0.8, 0.7], "range_without_RPBE": [0.3, 0.3, 0.2]}}, "backward": {"rev-vdW-DF2_zero_point_change_to_the_top_eV": -0.01, "rev-vdW-DF2_prefactor_over_the_top_at_300_°C_per_s": "3.8e+12", "log10_rate_constant_per_s": {"rev-vdW-DF2": [10.0, 10.4, 10.8], "r²SCAN+rVV10": [9.7, 10.2, 10.6], "optB88-vdW": [10.3, 10.7, 11.0], "RPBE": [9.8, 10.3, 10.6], "range": [0.6, 0.5, 0.4], "range_without_RPBE": [0.6, 0.5, 0.4]}}}, "in_rev-vdW-DF2": {"apart": {"Al(CH2CHCH2)(N(CH3)2)*": "Al to 2 Al and 2 Rh; C to 1 Rh; N to 1 Al", "Al(CH2CHCH2)*": "Al to 2 Al and 2 Rh", "N(CH3)2*": "N to 1 Al and 1 Rh"}, "along_the_path": {"before": {"eV_against_the_top_on_the_structures_mesh": -0.87, "parting_Al1–N14_Å": 1.95, "bonded": "Al to 2 Al and 2 Rh; C to 1 Rh; N to 1 Al"}, "top": {"eV_against_the_top_on_the_structures_mesh": 0.0, "parting_Al1–N14_Å": 2.69, "bonded": "Al to 2 Al and 2 Rh; N to 1 Al"}, "after": {"eV_against_the_top_on_the_structures_mesh": -0.13, "parting_Al1–N14_Å": 3.34, "bonded": "Al to 2 Al and 2 Rh; N to 1 Al and 1 Rh"}}, "at_the_top": {"bonds_to_the_slab_Å": {"Al1–Rh(s)": [2.46, 2.47], "Al1–Al(s)": [2.67, 2.96], "N14–Al(s)": [1.98]}, "own_bonds_Å": {"Al1–C2": 1.99, "C2–C5": 1.48, "C5–C7": 1.35, "C10–N14": 1.47, "N14–C15": 1.47}, "bader_charge_e": 0.39, "bader_charges_e": {"Al1": 1.79, "C2": -0.63, "C5": -0.06, "C7": -0.09, "C10": 0.3, "N14": -1.29, "C15": 0.3}, "work_function_eV": {"clean": 5.05, "with_it": 4.23}, "d_band_centre_of_the_bonded_atoms_when_clean_eV": -1.61, "largest_move_of_a_slab_atom_Å": 0.12, "wavenumbers_cm-1": "155i 34 61 82 99 102 141 150 168 204 230 247 262 269 288 324 403 478 568 638 692 855 891 914 963 978 996 1010 1062 1096 1115 1167 1187 1281 1372 1379 1382 1396 1409 1422 1426 1447 1588 2782 2872 2879 2931 2942 2954 2961 3014 3030 3032 3123", "structure_Å": "Al1 0.00 0.00 1.83; C2 -0.43 0.31 3.76; H3 0.15 1.19 4.09; H4 -0.21 -0.55 4.40; C5 -1.88 0.60 3.62; H6 -2.54 -0.27 3.68; C7 -2.43 1.79 3.30; H8 -3.50 1.89 3.15; H9 -1.83 2.70 3.21; C10 2.43 -2.43 2.63; H11 2.06 -3.26 1.99; H12 1.78 -2.38 3.53; H13 3.45 -2.70 2.97; N14 2.42 -1.16 1.91; C15 2.98 -0.13 2.80; H16 2.46 -0.15 3.78; H17 2.85 0.88 2.37; H18 4.05 -0.29 2.99; Al(s) -1.92 1.33 0.00; Al(s) 1.66 -1.14 0.08; Rh(s) 0.69 1.30 -0.15; Rh(s) -0.98 -1.12 -0.12"}}, "run_times": ["a search for a fragment's poses with the learned potential PET-MAD (82 atoms): 764 s on 16 vCPUs (AMD EPYC).", "a search for a step's saddles with the learned potential PET-MAD (82 atoms): 397 s on 16 vCPUs (AMD EPYC).", "rev-vdW-DF2 search for a saddle and its ends in our DFT code, with the learned potential PET-MAD choosing the steps, 2 runs (82 atoms): 292 to 630 s each on 16 vCPUs (AMD EPYC).", "rev-vdW-DF2 relaxation of a slab in our DFT code (64 atoms): 21 s on 16 vCPUs (AMD EPYC).", "rev-vdW-DF2 single point on a slab in our DFT code, with a search for lower electronic states, 3 runs (64 to 82 atoms): 12 to 404 s each on 16 vCPUs (AMD EPYC, Intel Xeon).", "r²SCAN+rVV10 single point on a slab in our DFT code, with a search for lower electronic states, 2 runs (64 to 82 atoms): 72 to 152 s each on 16 vCPUs (AMD EPYC).", "optB88-vdW single point on a slab in our DFT code, with a search for lower electronic states, 2 runs (64 to 82 atoms): 21 to 38 s each on 16 vCPUs (AMD EPYC).", "RPBE single point on a slab in our DFT code, with a search for lower electronic states, 2 runs (64 to 82 atoms): 18 to 25 s each on 16 vCPUs (AMD EPYC).", "searches for saddles and their ends with a learned potential, and not DFT (82 atoms): 8 s on one shared H100.", "rev-vdW-DF2 force constants of an adsorbate by finite differences in our DFT code, 3 runs (82 atoms): 432 to 864 s each on 16 vCPUs (Intel Xeon)."]}